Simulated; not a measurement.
{"formula": "AcCoAsO6", "space_group": "C2", "property": "Bader charges", "method": {"name": "r²SCAN+U (U = 2.3 eV on Co), with Bader's analysis of the density", "program": "our DFT code", "known_error": "In our tests on over 100 crystals, our DFT code's and VASP's mean charges of an element differed by 0.01 e in the median, and by about 0.3 e at most, in perchlorates, where our DFT code's match a calculation with all the electrons."}, "notes": ["A Bader charge is not an oxidation state: in a salt it's usually smaller, and in an alloy it also counts how the atoms share the space.", "Our own script averages the atoms' charges, and gives any maximum of the density on a bond between two like atoms of a non-metal or metalloid to those atoms.", "The values leave out spin–orbit coupling.", "The remaining notes are on the crystal's structure and ground state.", "The crystal's structure is within 0.1 Å of space group P312.", "In our tests on oxides, the gap in r²SCAN with a U missed measured ones by 0.5 eV on average, and was about as often too wide as too narrow.", "r²SCAN+U can choose the wrong magnetic order, or give one to a crystal that really has none.", "With a U, an order of the d orbitals can distort a crystal far more than it really does."], "caution": "The crystal's structure or ground state is in some doubt; see the notes after the results.", "values": {"mean_charges_e": {"Co": 1.69, "Ac": 2.43, "As": 2.87, "O": -1.17}, "mean_basin_volumes_Å3": {"Co": 6.7, "Ac": 22.1, "As": 5.9, "O": 13.1}}, "structure": {"cell": {"a": 4.945, "b": 8.491, "c": 5.396, "beta": 90.65}, "sites": [["Co", "2a", 0, 0, 0], ["Ac", "2b", 0, 0.3311, 0.5], ["As", "2a", 0, 0.6626, 0], ["O", "4c", 0.1131, 0.8264, 0.1939], ["O", "4c", 0.1875, 0.5238, 0.1948], ["O", "4c", 0.1977, 0.1363, 0.1945]], "relaxed_in": "r²SCAN+U (U = 2.3 eV on Co)", "starting_structure": "a calculated one from the Alexandria database"}, "ground_state": {"method": "r²SCAN+U", "program": "our DFT code", "energy_above_hull_meV_per_atom": 107, "magnetic_order": "antiferromagnetic"}, "notes_on_the_results": {"notes": ["The remaining notes are on the crystal's structure and ground state.", "The crystal's relaxation began in space group P312 with 9 atoms in the primitive cell, and didn't keep that symmetry."]}, "run_times": {"this_property": ["Our DFT code, r²SCAN+U single point with Bader charges (18 atoms, 192 k-points, spin-polarised): 1.9 min on 16 vCPUs (Intel Xeon)."]}}